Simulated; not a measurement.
{"formula": "Mg4Pt2InSi", "space_group": "P-6m2", "property": "relaxed structure and formation energy", "method": {"name": "r²SCAN", "program": "dft", "known_error": "On alloys and other crystals with few anions or none in our tests, it missed measured formation enthalpies by 0.05 eV per atom and volumes by 1.5% on average. Its competing phases and elements may have used any of our builds. Put on one zero, their energies agreed within 0.13 meV per atom in nine of ten, but about one magnetic run in fifty ended in another state."}, "notes": ["A learned potential took the relaxation's first steps, and DFT finished it. No distortion of lower symmetry was looked for, except any that an order of spins or orbitals brings, so the crystal may be unstable against one.", "The values with spin–orbit coupling rest on a further run, with no atom moved. All the others leave it out.", "The hull is built from a list of measured and predicted phases of these elements, in the same method. Most of those were relaxed by a learned potential and then loosely by DFT, which in a few left the potential's cell as it was.", "In our tests the cohesive energies of 22 transition metals missed by 0.4 eV per atom on average, and a compound carries its elements' errors in proportion.", "The states at the Fermi level are averaged over about 0.1 eV.", "A label such as Mg1 counts that element's sites, in the structure's order.", "Our list of phases has no other structure of this formula, so none was compared."], "values": {"formation_energy_eV_per_atom": -0.597, "energy_above_hull_meV_per_atom": 49, "cohesive_energy_eV_per_atom": 3.76, "band_gap_eV": 0.0, "states_at_fermi_level_per_eV_per_atom": 0.16, "unenhanced_sommerfeld_coefficient_mJ_per_K2_per_mol_of_atoms": 0.37, "density_g_per_cm3": 7.15, "volume_Å3_per_atom": 18.3, "magnetic_order": "none", "formation_energy_with_spin_orbit_eV_per_atom": -0.588, "band_gap_with_spin_orbit_eV": 0.0, "states_at_fermi_level_with_spin_orbit_per_eV_per_atom": 0.16, "dimensions_of_bonding": 3, "is_polar": false, "nearest_neighbours_Å": {"Pt–In": 2.57, "Pt–Si": 2.57, "Mg–Pt": 2.81}, "neighbours": {"Mg1": "4 Pt (1 at 2.83 and 3 at 2.94 Å), 4 Mg (1 at 2.86 and 3 at 2.92 Å) and 3 Si at 2.94 Å", "Mg2": "4 Pt (1 at 2.81 and 3 at 2.95 Å), 4 Mg (1 at 2.90 and 3 at 2.92 Å) and 3 In at 2.95 Å", "Pt1": "3 In at 2.57 Å and 8 Mg (2 at 2.83 and 6 at 2.95 Å)", "Pt2": "3 Si at 2.57 Å and 8 Mg (2 at 2.81 and 6 at 2.94 Å)", "In": "3 Pt at 2.57 Å and 6 Mg at 2.95 Å", "Si": "3 Pt at 2.57 Å and 6 Mg at 2.94 Å"}, "lowest_mixture_of_other_formulas": [{"formula": "Mg2PtIn", "space_group": "P3m1", "share_of_atoms": 0.5, "formation_energy_eV_per_atom": -0.631, "structure_is_from": "our own calculations"}, {"formula": "Mg2PtSi", "space_group": "P6_3/mmc", "share_of_atoms": 0.5, "formation_energy_eV_per_atom": -0.663, "structure_is_from": "the Materials Project"}], "energy_above_that_mixture_meV_per_atom": 49}, "structure": {"cell": {"a": 4.455, "c": 8.518}, "sites": [["Mg", "2g", 0, 0, 0.3321], ["Mg", "2h", "1/3", "2/3", 0.1704], ["Pt", "1a", 0, 0, 0], ["Pt", "1d", "1/3", "2/3", 0.5], ["In", "1e", "2/3", "1/3", 0], ["Si", "1f", "2/3", "1/3", 0.5]], "relaxed_in": "r²SCAN", "before_relaxation": {"source": "a calculated one from the Open Quantum Materials Database", "space_group": "P-6m2", "cell": {"a": 4.487, "c": 8.549}, "sites": [["Mg", "2g", 0, 0, 0.3307], ["Mg", "2h", "1/3", "2/3", 0.171], ["Pt", "1a", 0, 0, 0], ["Pt", "1d", "1/3", "2/3", 0.5], ["In", "1e", "2/3", "1/3", 0], ["Si", "1f", "2/3", "1/3", 0.5]]}}, "notes_on_the_results": {"notes": ["The formation energy is relative to hcp Mg, fcc Pt, tetragonal In and diamond Si.", "No moments survive from a start with parallel spins."]}, "run_times": {"relaxation_and_ground_state": ["The learned potential PET-MAD, first guess at the structure, which DFT may not use (8 atoms): 13 s on 4 vCPUs (AMD EPYC).", "r²SCAN single point, 4 runs (8 atoms): from 7 s (256 k-points, light settings) to 13 s (726 k-points) on 4 vCPUs (AMD EPYC), summing to 44 s.", "r²SCAN relaxation (8 atoms, 405 k-points, 6 steps): 18 s on 4 vCPUs (AMD EPYC).", "r²SCAN relaxation (8 atoms, 726 k-points, 4 steps): 10 s on 16 vCPUs (AMD EPYC).", "r²SCAN single point with band energies (8 atoms, 405 k-points, bands at 147 k-points): 19 s on 4 vCPUs (AMD EPYC).", "r²SCAN single point with density of states (8 atoms, 196 k-points, 1,568-point k-mesh for the density of states): 15 s on 4 vCPUs (AMD EPYC).", "r²SCAN+SOC single point with density of states (8 atoms, 196 k-points, 1,568-point k-mesh for the density of states): 22 s on 16 vCPUs (AMD EPYC).", "Together these used 16 vCPU-minutes."]}}